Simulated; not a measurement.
{"formula": "Bi2InS4Cl", "space_group": "C2/m", "property": "relaxed structure and formation energy", "method": {"name": "r²SCAN+rVV10", "program": "dft", "known_error": "On layered crystals in our tests, it missed measured formation enthalpies by 0.08 eV per atom and volumes by 1.9% on average. Its competing phases and elements may have used one too. Put on one zero, their energies agreed within 0.13 meV per atom in nine of ten, but about one magnetic run in fifty ended in another state."}, "notes": ["A learned potential took the relaxation's first steps, and DFT finished it. No distortion of lower symmetry was looked for, except any that an order of spins or orbitals brings, so the crystal may be unstable against one.", "The values with spin–orbit coupling rest on a further run, with no atom moved. All the others leave it out. In our tests on four compounds of Pb, formation energies lay 0.12 eV per atom below measured enthalpies on average without the coupling, and 0.03 below with it.", "The hull is built from a list of measured and predicted phases of these elements, in the same method. Most of those were relaxed by a learned potential and then loosely by DFT, which in a few left the potential's cell as it was.", "Without spin–orbit coupling, which lowers free atoms of Tl, Pb, Bi and Po, the cohesive energy is too high.", "A label such as S1 counts that element's sites, in the structure's order.", "Our list of phases has no other structure of this formula, so none was compared.", "Without spin–orbit coupling, the gap in r²SCAN+rVV10 of a compound of Pb, Bi or Po can be far wider than the real one, as it is in PbTe and Bi₂Te₃.", "With spin–orbit coupling a gap in r²SCAN+rVV10 is usually too narrow, so it needn't be nearer the real one than the gap without."], "values": {"formation_energy_eV_per_atom": -0.718, "energy_above_hull_meV_per_atom": 0, "cohesive_energy_eV_per_atom": 3.39, "band_gap_eV": 1.93, "gap_is_direct": false, "least_direct_gap_eV": 2.0, "density_g_per_cm3": 6.23, "volume_Å3_per_atom": 23.21, "magnetic_order": "none", "formation_energy_with_spin_orbit_eV_per_atom": -0.636, "band_gap_with_spin_orbit_eV": 1.72, "least_direct_gap_with_spin_orbit_eV": 1.77, "dimensions_of_bonding": 2, "is_polar": false, "nearest_neighbours_Å": {"In–S": 2.59, "Bi–S": 2.68, "Bi–Cl": 3.12}, "neighbours": {"Bi": "6 S (3 at 2.68 to 2.71 and 3 at 3.13 to 3.25 Å) and 2 Cl at 3.12 Å", "In": "6 S (2 at 2.59 and 4 at 2.65 Å) [InS₆ octahedron, angles 85 to 95°]", "S1": "1 In at 2.59 Å and 3 Bi (2 at 2.68 and 1 at 3.25 Å)", "S2": "2 In at 2.65 Å and 3 Bi (1 at 2.71 and 2 at 3.13 Å)", "Cl": "4 Bi at 3.12 Å"}, "shortest_distances_of_other_pairs_Å": {"Bi–Bi": 3.91, "In–In": 3.91, "Bi–In": 3.94}, "lowest_mixture_of_other_formulas": [{"formula": "BiInS3", "space_group": "Pnma", "share_of_atoms": 0.625, "formation_energy_eV_per_atom": -0.623, "structure_is_by_analogy": true}, {"formula": "BiSCl", "space_group": "Pnma", "share_of_atoms": 0.375, "formation_energy_eV_per_atom": -0.831, "structure_is_from": "the Materials Project"}], "energy_above_that_mixture_meV_per_atom": -17}, "structure": {"cell": {"a": 12.382, "b": 3.908, "c": 8.47, "beta": 115.01}, "sites": [["Bi", "4i", 0.2035, 0, 0.7234], ["In", "2a", 0, 0, 0], ["S", "4i", 0.1623, 0, 0.3179], ["S", "4i", 0.3749, 0, 0.0549], ["Cl", "2d", 0, 0.5, 0.5]], "relaxed_in": "r²SCAN+rVV10", "before_relaxation": {"source": "a calculated one from the Materials Project", "space_group": "C2/m", "cell": {"a": 12.603, "b": 3.943, "c": 8.612, "beta": 115.53}, "sites": [["Bi", "4i", 0.2043, 0, 0.7248], ["In", "2a", 0, 0, 0], ["S", "4i", 0.1634, 0, 0.3169], ["S", "4i", 0.3746, 0, 0.0541], ["Cl", "2d", 0, 0.5, 0.5]]}}, "notes_on_the_results": {"notes": ["Through its 6 S and 2 Cl, Bi shares faces with 2 Bi, edges with 5 Bi and 3 In, and corners with 2 Bi and 3 In. Through its 6 S, In shares edges with 6 Bi and 2 In, and corners with 6 Bi.", "The strongest bonds, judged by their lengths, form layers, and the shortest contact between those is Bi–S at 3.13 Å.", "The formation energy is relative to rhombohedral Bi, fcc In, orthorhombic S₈ and Cl₂ molecules.", "The relaxed crystal is itself among the listed phases, one from the Materials Project, and the Materials Project or the COD lists a sample in its space group.", "No moments survive from a start with parallel spins.", "The band gap is indirect, from a point near k = (0, 0.25, 0.5) to a point near k = (0.36, 0, −0.4). The least direct gap lies at a point near k = (0.34, 0, −0.38). Here k is in the reciprocal axes of the conventional cell."]}, "run_times": {"relaxation_and_ground_state": ["r²SCAN+rVV10 single point, 2 runs (8 atoms): 7 s (36 k-points) and 11 s (54 k-points, spin-polarised) on 4 vCPUs (AMD EPYC).", "r²SCAN+rVV10 relaxation (8 atoms, 54 k-points, 9 steps): 22 s on 4 vCPUs (AMD EPYC).", "r²SCAN+rVV10 relaxation (8 atoms, 240 k-points, 4 steps): 10 s on 16 vCPUs (AMD EPYC).", "r²SCAN+rVV10 single point with band energies (8 atoms, 54 k-points, bands at 107 k-points): 6 s on 16 vCPUs (AMD EPYC).", "r²SCAN+rVV10 single point with band energies, 2 runs (8 atoms, 54 k-points): 10 s (bands at 22 k-points) and 11 s (bands at 61 k-points) on 4 vCPUs (AMD EPYC).", "r²SCAN+rVV10+SOC single point with band energies, 2 runs (8 atoms, 36 k-points): 7 s (with a search for the band edges over many further k-points) and 8 s (bands at 12 k-points) on 16 vCPUs (AMD EPYC).", "Together these used 12 vCPU-minutes."]}}